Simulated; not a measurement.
{"formula": "AsP2O7", "space_group": "P1", "property": "band gap under pressure", "method": {"name": "r²SCAN, from cells of slightly less and more volume with the shape and atoms relaxed, at 0 K", "program": "dft", "known_error": "In our tests of r²SCAN on nine mostly stiff crystals without moments, the gap's dE/d ln V was on average 1.0 eV from the measured one and its dE/dP 7 meV per GPa, though a soft crystal's error per GPa can be many times that."}, "notes": ["The remaining notes are on the crystal's structure and ground state.", "The gap in r²SCAN is typically 20 to 30% too narrow, by our tests."], "caution": "Some of these results are doubtful; see the notes after them.", "structure": {"cell": {"a": 4.667, "b": 6.899, "c": 8.145, "alpha": 88.26, "beta": 89.16, "gamma": 72.87}, "sites": [["As", "1a", 0, 0, 0], ["As", "1a", 0.4807, 0.5653, 0.5154], ["P", "1a", 0.0272, 0.3782, 0.7637], ["P", "1a", 0.4215, 0.1995, 0.1957], ["P", "1a", 0.6228, 0.7565, 0.8367], ["P", "1a", 0.8432, 0.8276, 0.3274], ["O", "1a", 0.07, 0.1634, 0.8404], ["O", "1a", 0.0776, 0.8184, 0.4505], ["O", "1a", 0.1449, 0.1231, 0.1585], ["O", "1a", 0.3116, 0.4317, 0.7615], ["O", "1a", 0.331, 0.4066, 0.2543], ["O", "1a", 0.3778, 0.8229, 0.9667], ["O", "1a", 0.5118, 0.7703, 0.6611], ["O", "1a", 0.6045, 0.0475, 0.3353], ["O", "1a", 0.6259, 0.1647, 0.039], ["O", "1a", 0.6716, 0.6709, 0.3477], ["O", "1a", 0.7931, 0.5304, 0.8862], ["O", "1a", 0.8488, 0.8806, 0.8382], ["O", "1a", 0.8751, 0.3953, 0.5975], ["O", "1a", 0.9499, 0.8081, 0.1441]], "relaxed_in": "r²SCAN", "starting_structure": "a guess, made by putting other elements into another crystal's structure, and relaxing or resizing it with learned potentials"}, "values": {"gap_slope_with_pressure_meV_per_GPa": null, "gap_slope_with_log_volume_eV": null, "least_direct_gap_slope_with_log_volume_eV": -1.8, "hydrostatic_bulk_modulus_GPa": 46.2}, "ground_state": {"method": "r²SCAN", "program": "dft", "energy_above_hull_meV_per_atom": 3, "band_gap_eV": 3.17, "magnetic_order": "none"}, "notes_on_the_results": {"notes": ["With 2% less and more volume (steps of 0.02 in ln V), and the shape and atoms relaxed, the pressure changes by +0.96 and −0.89 GPa, which is a bulk modulus of 46.2 GPa. Each 1% of volume changes a by 0.22%, b by 0.18% and c by 0.46%, and the angles too.", "The r²SCAN gap changes by +33 meV when squeezed and by −43 meV when stretched. Those make no single slope, as the bottom of the conduction bands moves to another k-point when squeezed. The squeezed side alone gives a dE/d ln V of −1.64 eV and the stretched side −2.17, and neither counts as a result.", "The least direct gap changes by +36 meV when squeezed and by −36 meV when stretched, so its dE/d ln V is −1.80 eV and its dE/dP is 38.9 meV per GPa."]}, "run_times": {"this_property": ["r²SCAN relaxation in a fixed cell, 9 runs (20 atoms, 160 k-points): from 25 s (2 steps) to 1.8 min (9 steps) on 16 vCPUs (AMD EPYC), summing to 11 min.", "r²SCAN single point with band energies, 3 runs (20 atoms): from 13 s (48 k-points, bands at 66 k-points) to 16 s (48 k-points, bands at 68 k-points) on 16 vCPUs (AMD EPYC), summing to 44 s.", "Together these used 3.0 vCPU-hours."]}}